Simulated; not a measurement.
{"formula": "SrLaPt2P2", "space_group": "P6_3/mmc", "property": "optical response and colour of a metal", "method": {"name": "r²SCAN", "program": "dft", "known_error": "In our tests on 21 metals, its reflectance near 633 nm missed the measured one by 4 percentage points in the median, but by 19 to 28 in copper, TiN and AuAl₂, and in an earlier test by 38 in VN."}, "notes": ["The spectrum is that of independent particles, without local fields or spin–orbit coupling. The free electrons' damping isn't calculated, but taken as 0.1 eV. The transitions between bands are smeared by 0.1 eV, and their lifetimes, which would smooth peaks and dips, are left out.", "A reflectance is a flat surface's at normal incidence, and the colour is that of its mirror reflection in daylight. They and ε are means over polarisations. The film is free-standing and has that mean ε, and the sunlight is AM1.5G. The sphere is far smaller than the wavelength, and a value for a range is a mean over photon energy. The dip is the lowest clear local minimum from 390 to 750 nm, and its place is only rough.", "r²SCAN misplaces the f levels of La, so the transitions from or to them are unreliable.", "The lowest plasmon is taken as the first energy at which ε₁ rises through zero with an ε₂ under 2, or under 5 if that zero is sharp. The strongest peak of energy loss can lie far higher. Over 8 eV ε₁ often grazes zero, so the plasmon can be many eV wide, and another zero could have counted. Its energy hasn't been tested against measurement."], "structure": {"cell": {"a": 4.172, "c": 17.205}, "sites": [["Sr", "2b", 0, 0, 0.25], ["La", "2a", 0, 0, 0], ["Pt", "4f", "1/3", "2/3", 0.1224], ["P", "4f", "1/3", "2/3", 0.6192]], "relaxed_in": "r²SCAN", "starting_structure": "a calculated one, made by putting other elements into a structure from the Materials Project or the Crystallography Open Database and relaxing it with the learned potential PET-OMat"}, "values": {"unscreened_plasma_energy_of_free_electrons_eV": 3.81, "least_unscreened_plasma_energy_over_polarisations_eV": 0.58, "polarisation_of_plasmon_and_onset": "across c", "lowest_plasmon_eV": 13.95, "interband_onset_eV": null, "reflectance_percent": {"450 nm": 32, "550 nm": 36, "633 nm": 41, "650 nm": 44}, "permittivity_at_633_nm": {"ε1": 2.2, "ε2": 7.4}, "dip_in_reflectance": {"wavelength_nm": 460, "reflectance_percent": 31}, "interband_ε2": {"0.5 eV": 7.1, "0.75 eV": 17, "1 eV": 24, "1.25 eV": 22, "1.5 eV": 13, "2 eV": 7.3, "3 eV": 8.6, "5 eV": 6.5}, "colour_CIELAB": {"L*": 67, "a*": 2, "b*": 6, "C*": 6}, "sunlight_absorbed_by_an_opaque_piece_percent": 53, "daylight_through_a_10_nm_film_percent": 47, "width_of_hyperbolic_range_eV": 0.3, "absorption_of_a_small_sphere_in_water_um2_per_um3": {"400 to 700 nm": 19, "700 to 1350 nm": 5.5}, "mean_interband_ε2_from_800_to_2500_nm": 18}, "ground_state": {"method": "r²SCAN", "program": "dft", "energy_above_hull_meV_per_atom": 0, "magnetic_order": "none"}, "notes_on_the_results": {"notes": ["The free electrons' plasma energy is 3.81 eV (4.6 across c and 0.6 along c). The plasmon is given for light polarised across c, where the crystal conducts best. That polarisation's ε₁ first rises through zero at 0.76 eV, but with an ε₂ of 30 that is too damped to count as a plasmon. The lowest zero that is sharp, or has little loss, is the plasmon at 13.95 eV.", "Up to 8 eV, the mean ε₂ of the transitions between bands has local peaks of 24 at 1.0 eV and 9.7 at 3.4 eV. For light polarised across c, the ε₂ of the transitions between bands is already over 1 at 0.3 eV, the lowest energy that is looked at, so no onset is given. A clear window, in which it stays under 1 just above the plasmon, is looked for only where the plasmon lies under 5 eV.", "At 633 nm, by axis, ε is −2.2 + 7.0i across c and 11 + 8.3i along c. Depending on the polarisation, it reflects 44% across c and 36% along c, a contrast of 9 points by the unrounded values.", "Between 0.5 and 5 eV, a small sphere of it in water absorbs with its most prominent peak at 1.94 eV, where its cross-section for each volume is 21 μm² per μm³ and ε is −2.6 + 7.0i for the polarisation that absorbs most. By 5 eV that cross-section has risen further, to 49. The sphere's plasmon needs ε₁ near −3.5 and a small ε₂.", "From 0.3 eV, the lowest energy that is looked at, to 0.60 eV the crystal is hyperbolic: ε₁ is negative for one polarisation and positive for another, and in both larger in size than ε₂. The loss matters least at 0.42 eV, where ε is −85 + 35i across c and 11 + 4.4i along c. Its upper end is set by the negative ε₁, and just beyond it ε is −21 + 21i across c."]}, "run_times": {"this_property": ["r²SCAN single point with independent-particle optics (12 atoms, 363 k-points, 196 bands, k·p interpolation between the k-points): 2.1 min on 4 vCPUs (AMD EPYC)."]}}